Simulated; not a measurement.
{"formula": "LaAu4InAl2", "space_group": "R-3m", "property": "relaxed structure and formation energy", "method": {"name": "r²SCAN", "program": "our DFT code", "known_error": "On alloys and other crystals with few anions or none in our tests, it missed measured formation enthalpies by 0.05 eV per atom and volumes by 1.5% on average. Its competing phases and elements may have used any of our builds. Put on one zero, their energies agreed within 0.13 meV per atom in nine of ten, but about one magnetic run in fifty ended in another state."}, "notes": ["A learned potential took the relaxation's first steps, and DFT finished it. No distortion of lower symmetry was looked for, except any that an order of spins or orbitals brings, so the crystal may be unstable against one.", "The values with spin–orbit coupling rest on a further run, with no atom moved. All the others leave it out. In our tests on six compounds, our DFT code and VASP differed by 0.01 eV per atom on average in the coupling's effect on the formation energy.", "The hull is built from a list of measured and predicted phases of these elements, in the same method. Most of those were relaxed by a learned potential and then loosely by DFT, which in a few left the potential's cell as it was.", "In our tests the cohesive energies of 22 transition metals missed by 0.4 eV per atom on average, and a compound carries its elements' errors in proportion.", "The states at the Fermi level are averaged over about 0.1 eV.", "A label such as Au1 counts that element's sites, in the structure's order.", "Our list of phases has no other structure of this formula, so none was compared."], "values": {"formation_energy_eV_per_atom": -0.559, "energy_above_hull_meV_per_atom": 94, "cohesive_energy_eV_per_atom": 3.96, "band_gap_eV": 0.0, "states_at_fermi_level_per_eV_per_atom": 0.31, "unenhanced_sommerfeld_coefficient_mJ_per_K2_per_mol_of_atoms": 0.73, "density_g_per_cm3": 10.93, "volume_Å3_per_atom": 20.81, "magnetic_order": "none", "formation_energy_with_spin_orbit_eV_per_atom": -0.579, "band_gap_with_spin_orbit_eV": 0.0, "states_at_fermi_level_with_spin_orbit_per_eV_per_atom": 0.3, "dimensions_of_bonding": 3, "is_polar": false, "nearest_neighbours_Å": {"Au–Al": 2.62, "Au–In": 2.92, "La–Au": 3.18}, "neighbours": {"La": "8 Au (6 at 3.18 and 2 at 3.55 Å) and 6 Al at 3.66 Å", "Au1": "3 Al at 2.68 Å, 3 In at 2.92 Å, 3 Au at 3.00 Å and 1 La at 3.55 Å", "Au2": "3 Al at 2.62 Å, 3 Au at 3.00 Å, 1 In at 3.09 Å and 3 La at 3.18 Å", "In": "8 Au (6 at 2.92 and 2 at 3.09 Å)", "Al": "6 Au (3 at 2.62 and 3 at 2.68 Å), 3 In at 3.47 Å and 3 La at 3.66 Å"}, "lowest_mixture_of_other_formulas": [{"formula": "La2Au6Al3", "space_group": "R-3c", "share_of_atoms": 0.688, "formation_energy_eV_per_atom": -0.79, "structure_is_by_analogy": true}, {"formula": "AuIn2", "space_group": "Fm-3m", "share_of_atoms": 0.188, "formation_energy_eV_per_atom": -0.312, "structure_is_from": "the Materials Project"}, {"formula": "Au7Al4", "space_group": "P2_1/m", "share_of_atoms": 0.069, "formation_energy_eV_per_atom": -0.349, "structure_is_from": "our own calculations"}, {"formula": "AuAl2", "space_group": "Fm-3m", "share_of_atoms": 0.056, "formation_energy_eV_per_atom": -0.483, "structure_is_from": "the Materials Project"}], "energy_above_that_mixture_meV_per_atom": 94}, "structure": {"cell": {"a": 4.373, "c": 30.158}, "sites": [["La", "3a", 0, 0, 0], ["Au", "6c", 0, 0, 0.1178], ["Au", "6c", 0, 0, 0.3974], ["In", "3b", 0, 0, 0.5], ["Al", "6c", 0, 0, 0.2456]], "relaxed_in": "r²SCAN", "before_relaxation": {"source": "a calculated one from the Alexandria database", "space_group": "R-3m", "cell": {"a": 4.422, "c": 30.017}, "sites": [["La", "3a", 0, 0, 0], ["Au", "6c", 0, 0, 0.1182], ["Au", "6c", 0, 0, 0.3957], ["In", "3b", 0, 0, 0.5], ["Al", "6c", 0, 0, 0.2463]]}}, "notes_on_the_results": {"notes": ["The formation energy is relative to double hcp La, fcc Au, tetragonal In and fcc Al.", "No lower state came from starting with parallel spins."]}, "run_times": {"relaxation_and_ground_state": ["The learned potential PET-MAD, first guess at the structure, which DFT may not use (8 atoms): 15 s on 4 vCPUs (AMD EPYC).", "Our DFT code, r²SCAN single point, 5 runs (8 atoms): from 7 s (242 k-points, light settings) to 14 s (675 k-points) on 4 vCPUs (Intel Xeon), summing to 54 s.", "Our DFT code, r²SCAN relaxation (8 atoms, 338 k-points, 4 steps): 14 s on 16 vCPUs (Intel Xeon).", "Our DFT code, r²SCAN single point with band energies (8 atoms, 338 k-points, bands at 156 k-points): 6 s on 16 vCPUs (AMD EPYC).", "Our DFT code, r²SCAN single point with density of states (8 atoms, 121 k-points, 968-point k-mesh for the density of states): 21 s on 4 vCPUs (Intel Xeon).", "Our DFT code, r²SCAN+SOC single point with density of states (8 atoms, 121 k-points, 968-point k-mesh for the density of states): 20 s on 16 vCPUs (Intel Xeon).", "Together these used 17 vCPU-minutes."]}}